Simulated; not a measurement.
{"formula": "Cd3Zn2TeSe4", "space_group": "Imm2", "property": "refractive index and optical absorption", "method": {"name": "r²SCAN+rVV10 by independent particles, moved to HSE06's gap, without excitons, local fields, phonons or spin–orbit coupling", "program": "dft", "known_error": "In our tests on 54 crystals with direct gaps over 1.2 eV, it missed the refractive index measured below the gap by 3% on average, while Abbe numbers were about a quarter too high, and absorption near the edge was often only half the measured."}, "notes": ["If p, d or f levels of Te form a band edge, spin–orbit coupling mixes them, which can shrink the spread between polarisations.", "The onsets share the error of HSE06's gap. In our tests on 150 semiconductors to which it gave 1 to 4 eV, HSE06 missed the measured gap by 0.3 eV on average, and was up to about 1 eV too narrow in ionic ones.", "The remaining notes are on the crystal's structure and ground state.", "Without spin–orbit coupling, a narrow gap in r²SCAN+rVV10 of a compound of Sb, Te, Hg or Tl can be too wide as well as too narrow."], "caution": "Some of these results are doubtful; see the notes after them.", "structure": {"cell": {"a": 4.215, "b": 21.477, "c": 5.929}, "sites": [["Cd", "2a", 0, 0, 0], ["Cd", "4d", 0, 0.3863, 0.0332], ["Zn", "4d", 0, 0.2042, 0.0311], ["Te", "2b", 0, 0.5, 0.804], ["Se", "4d", 0, 0.1101, 0.8001], ["Se", "4d", 0, 0.2904, 0.7558]], "relaxed_in": "r²SCAN+rVV10", "starting_structure": "a calculated one, made by putting other elements into a structure from the Materials Project or the Crystallography Open Database and relaxing it with the learned potential PET-OMat"}, "values": {"refractive_index_at_long_wavelengths": 2.57, "electronic_permittivity": 6.58, "refractive_index_at_589_nm": 2.8, "refractive_index_at_589_nm_by_polarisation": {"along a": 2.71, "along b": 2.87, "along c": 2.82}, "birefringence_at_long_wavelengths": 0.045, "birefringence_at_589_nm": 0.159, "abbe_number": null, "onset_of_direct_absorption_at_1_per_μm_eV": 1.73, "onset_above_band_gap_eV": 0.45, "onset_of_direct_absorption_at_10_per_μm_eV": 3.03, "direct_absorption_at_589_nm_per_μm": 3.8, "efficiency_of_an_ideal_solar_cell_0.5_μm_thick_by_direct_absorption_percent": 24.5}, "ground_state": {"method": "r²SCAN+rVV10", "program": "dft", "energy_above_hull_meV_per_atom": 29, "magnetic_order": "none"}, "notes_on_the_results": {"notes": ["Every transition is moved up by 0.46 eV, which makes the least direct gap 1.28 eV, as in HSE06. That is also its band gap, to within 0.02 eV.", "The transition across r²SCAN+rVV10's least direct gap, at Γ, is allowed: its Kane energy 2|p|²/m is 1.64 eV, as a mean over polarisations (4.9 along a, 0.00 along b and 0.00 along c).", "Direct absorption that is under 1 per μm, but can still matter in a thick piece, begins at the least direct gap of 1.28 eV.", "Some polarisation reaches 1 per μm at 1.33 eV, and at 1.78 eV all of them do, a spread of 0.45 eV. By axis, it is first reached at 1.33 eV along a, 1.76 eV along b and 1.78 eV along c.", "Up to 8 eV, the mean ε₂, smoothed, has a peak of 12 at 5.9 eV.", "Light of 589 nm lies above the direct gap, so the index there is the real part of a complex one, which we haven't tested and which can change fast with the wavelength. The mean index rises by 0.0411 from 656 to 486 nm, for an Abbe number of 43.8, which doesn't count, since the crystal absorbs at or near those wavelengths.", "Sunlight (AM1.5G) offers 36.6 mA/cm² above the band gap of 1.27 eV, of which a film 500 nm thick on a mirror, with no reflection at its front, absorbs 27.5. With only the radiative loss of a perfect absorber with that gap, a film's efficiency would be 24.5%.", "Spin–orbit coupling, which is left out, narrows the least direct gap by 0.08 eV, and may move the onsets by as much."]}, "run_times": {"this_property": ["HSE06 single point (10 atoms, 64 k-points): 28 s on 16 vCPUs (AMD EPYC).", "r²SCAN+rVV10 single point with independent-particle optics, 2 runs (10 atoms, 120 k-points): 70 s (1 k-point for the optics, 16 empty bands) and 12 min (49 empty bands) on 4 vCPUs (AMD EPYC).", "Together these used 61 vCPU-minutes."]}}